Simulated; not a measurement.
{"formula": "Mg3PtO2(BO3)2", "space_group": "C2/m", "property": "relaxed structure and formation energy", "method": {"name": "r²SCAN", "program": "dft", "known_error": "On oxides and halides in our tests, it missed measured formation enthalpies by 0.07 eV per atom and volumes by 1% on average. Its competing phases and elements may have used any of our builds. Put on one zero, their energies agreed within 0.13 meV per atom in nine of ten, but about one magnetic run in fifty ended in another state."}, "notes": ["A learned potential took the relaxation's first steps, and DFT finished it. No distortion of lower symmetry was looked for, except any that an order of spins or orbitals brings, so the crystal may be unstable against one.", "The values with spin–orbit coupling rest on a further run, with no atom moved. All the others leave it out.", "The hull is built from a list of measured and predicted phases of these elements, in the same method. Most of those were relaxed by a learned potential and then loosely by DFT, which in a few left the potential's cell as it was.", "In our tests the cohesive energies of 22 transition metals missed by 0.4 eV per atom on average, and a compound carries its elements' errors in proportion.", "A label such as Mg1 counts that element's sites, in the structure's order.", "Our list of phases has no other structure of this formula, so none was compared.", "In our tests on compounds of Rh, Ir, Pd, Pt or Au with oxygen or a halogen, the gap in r²SCAN was typically 30 to 50% narrower than HSE06's, which may itself be too wide."], "structure": {"cell": {"a": 16.818, "b": 3.118, "c": 5.214, "beta": 90.37}, "sites": [["Mg", "2a", 0, 0, 0], ["Mg", "4i", 0.185, 0, 0.3338], ["Pt", "2d", 0, 0.5, 0.5], ["B", "4i", 0.3503, 0, 0.1572], ["O", "4i", 0.0589, 0, 0.342], ["O", "4i", 0.3088, 0, 0.38], ["O", "4i", 0.3223, 0, 0.9164], ["O", "4i", 0.4363, 0, 0.1704]], "relaxed_in": "r²SCAN", "before_relaxation": {"source": "a calculated one from the Open Quantum Materials Database", "space_group": "C2/m", "cell": {"a": 16.775, "b": 3.108, "c": 5.208, "beta": 90.25}, "sites": [["Mg", "2a", 0, 0, 0], ["Mg", "4i", 0.1853, 0, 0.334], ["Pt", "2d", 0, 0.5, 0.5], ["B", "4i", 0.3497, 0, 0.1566], ["O", "4i", 0.0602, 0, 0.339], ["O", "4i", 0.3084, 0, 0.3814], ["O", "4i", 0.3213, 0, 0.9153], ["O", "4i", 0.436, 0, 0.1678]]}}, "values": {"formation_energy_eV_per_atom": -2.442, "energy_above_hull_meV_per_atom": 0, "cohesive_energy_eV_per_atom": 5.72, "band_gap_eV": 2.78, "gap_is_direct": false, "least_direct_gap_eV": 2.82, "density_g_per_cm3": 5.07, "volume_Å3_per_atom": 9.76, "magnetic_order": "none", "formation_energy_with_spin_orbit_eV_per_atom": -2.447, "band_gap_with_spin_orbit_eV": 2.8, "least_direct_gap_with_spin_orbit_eV": 2.84, "dimensions_of_bonding": 3, "is_polar": false, "nearest_neighbours_Å": {"B–O": 1.34, "Pt–O": 2.02, "Mg–O": 2.03}, "neighbours": {"Mg1": "6 O (2 at 2.03 and 4 at 2.09 Å) [MgO₆ octahedron, angles 83 to 97°]", "Mg2": "6 O at 2.04 to 2.16 Å [MgO₆ octahedron, angles 83 to 100°]", "Pt": "6 O (2 at 2.02 and 4 at 2.03 Å) [PtO₆ octahedron, angles 79 to 101°]", "B": "3 O (1 at 1.34, 1 at 1.36 and 1 at 1.45 Å)", "O1": "2 Pt at 2.03 Å and 2 Mg at 2.03 and 2.12 Å", "O2": "1 B at 1.36 Å and 3 Mg (1 at 2.10 and 2 at 2.16 Å)", "O3": "1 B at 1.34 Å and 2 Mg at 2.04 Å", "O4": "1 B at 1.45 Å, 1 Pt at 2.02 Å and 2 Mg at 2.09 Å"}, "shortest_distances_of_other_pairs_Å": {"Mg–Pt": 3.04, "Mg–Mg": 3.12, "Pt–Pt": 3.12}, "lowest_mixture_of_other_formulas": [{"formula": "Mg2B2O5", "space_group": "P2_1/c", "share_of_atoms": 0.643, "formation_energy_eV_per_atom": -2.85, "structure_is_from": "the Materials Project"}, {"formula": "Mg2PtO4", "space_group": "C2", "share_of_atoms": 0.25, "formation_energy_eV_per_atom": -2.009, "structure_is_by_analogy": true}, {"formula": "PtO2", "space_group": "Pnnm", "share_of_atoms": 0.107, "formation_energy_eV_per_atom": -0.625, "structure_is_from": "the Materials Project"}], "energy_above_that_mixture_meV_per_atom": -40}, "notes_on_the_results": {"notes": ["Through its 6 O, Mg1 shares edges with 2 Mg and 4 Pt, and corners with 2 Mg (Mg–O–Mg 118°) and 4 B. Through its 6 O, Mg2 shares edges with 4 Mg, and corners with 1 Mg (Mg–O–Mg 118°), 2 Pt and 5 B. Through its 6 O, Pt shares edges with 4 Mg and 2 Pt, and corners with 4 Mg and 2 B. Through its 3 O, B shares corners with 7 Mg and 1 Pt.", "The formation energy is relative to hcp Mg, fcc Pt, α-rhombohedral B and O₂ molecules.", "The relaxed crystal is itself among the listed phases, one from OQMD.", "No moments survive from a start with parallel spins.", "The band gap is indirect, from a point near k = (0, 0.51, 0) to a point near k = (0.09, 0.37, 0.04). At their nearest, the two edges' k-points lie 0.28 Å⁻¹ apart. The least direct gap lies at a point near k = (0, 0.51, 0). Here k is in the reciprocal axes of the conventional cell."]}, "run_times": {"relaxation_and_ground_state": ["The learned potential PET-MAD, first guess at the structure, which DFT may not use (14 atoms): 17 s on 4 vCPUs (AMD EPYC).", "r²SCAN single point, 3 runs (14 atoms): from 6 s (60 k-points) to 12 s (288 k-points) on 4 vCPUs (AMD EPYC), summing to 27 s.", "r²SCAN relaxation (14 atoms, 60 k-points, 6 steps): 9 s on 4 vCPUs (AMD EPYC).", "r²SCAN single point with band energies (14 atoms, 60 k-points, bands at 134 k-points): 6 s on 16 vCPUs (AMD EPYC).", "r²SCAN single point with band energies, 2 runs (14 atoms, 60 k-points): 8 s (bands at 17 k-points) and 8 s (bands at 15 k-points) on 4 vCPUs (AMD EPYC).", "r²SCAN+SOC single point with band energies (14 atoms, 60 k-points, bands at 14 k-points): 8 s on 16 vCPUs (AMD EPYC).", "Together these used 8.3 vCPU-minutes."]}}